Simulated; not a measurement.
{"formula": "RbNaO", "space_group": "P4/nmm", "property": "infrared spectrum", "method": {"name": "r²SCAN, from the harmonic vibrations at Γ and the Born charges", "program": "dft", "known_error": "In our tests of r²SCAN on 200 measured infrared and Raman lines of 41 crystals, half of the frequencies were within 1.6% and nine in ten within 7%, soft ones worst, but no intensity was compared with a measurement."}, "notes": ["By symmetry, the optical modes are 2A1g + B1g + 3Eg, seen in Raman spectra alone; and 2A2u + 2Eu, seen in infrared spectra alone.", "Only a few kinds of bond are examined in naming a mode's motion, so it may also stretch others.", "The lines are at their harmonic, transverse frequencies. Stability away from Γ wasn't calculated. Intensities are areas, averaged over directions and for a mole of the formula as it's written. A relative one has the largest as 100, and is null where symmetry forbids the line. Brackets give the direction of the field that is absorbed. Only the main shares of the kinetic energy are given.", "The remaining notes are on the crystal's structure and ground state.", "The gap in r²SCAN is typically 20 to 30% too narrow, by our tests."], "caution": "The crystal's structure or ground state is in some doubt; see the notes after the results.", "structure": {"origin_choice": 2, "cell": {"a": 4.05, "c": 6.498}, "sites": [["Rb", "2c", 0.25, 0.25, 0.357], ["Na", "2a", 0.75, 0.25, 0], ["O", "2c", 0.25, 0.25, 0.8063]], "relaxed_in": "r²SCAN", "starting_structure": "a calculated one from the Materials Project"}, "values": {"infrared_active_lines": 4, "strongest_line_cm-1": 253, "its_intensity_km_per_mol": 518, "total_intensity_km_per_mol": 912, "highest_polar_longitudinal_frequency_cm-1": 402, "lines": [{"frequency_cm-1": 83, "symmetry": "Eu (⊥ c)", "relative_intensity": 17, "raman_active": false, "kinetic_energy": "Na 41%, Rb 31%, O 27%"}, {"frequency_cm-1": 87, "symmetry": "Eg", "relative_intensity": null, "raman_active": true, "kinetic_energy": "Rb 99%"}, {"frequency_cm-1": 110, "symmetry": "A1g", "relative_intensity": null, "raman_active": true, "kinetic_energy": "Rb 98%"}, {"frequency_cm-1": 154, "symmetry": "A2u (∥ c)", "relative_intensity": 23, "raman_active": false, "kinetic_energy": "O 52%, Rb 29%, Na 19%"}, {"frequency_cm-1": 185, "symmetry": "B1g", "relative_intensity": null, "raman_active": true, "kinetic_energy": "Na 100%"}, {"frequency_cm-1": 222, "symmetry": "Eg", "relative_intensity": null, "raman_active": true, "kinetic_energy": "O 79%, Na 20%"}, {"frequency_cm-1": 253, "symmetry": "Eu (⊥ c)", "relative_intensity": 100, "raman_active": false, "kinetic_energy": "O 60%, Na 40%", "motion": "stretches Na–O"}, {"frequency_cm-1": 273, "symmetry": "Eg", "relative_intensity": null, "raman_active": true, "kinetic_energy": "Na 79%, O 21%", "motion": "stretches Na–O"}, {"frequency_cm-1": 292, "symmetry": "A2u (∥ c)", "relative_intensity": 36, "raman_active": false, "kinetic_energy": "Na 63%, O 35%", "motion": "stretches Na–O"}, {"frequency_cm-1": 308, "symmetry": "A1g", "relative_intensity": null, "raman_active": true, "kinetic_energy": "O 98%", "motion": "stretches Na–O"}]}, "ground_state": {"method": "r²SCAN", "program": "dft", "energy_above_hull_meV_per_atom": 0, "magnetic_order": "none"}, "notes_on_the_results": {"notes": ["The Born charges, as means over directions and each element's atoms, are 1.11 for Rb, 0.93 for Na and −2.04 for O.", "The remaining notes are on the crystal's structure and ground state.", "Learned potentials relaxed some other structures of this formula and put them higher, and DFT didn't calculate them, so one may still be lower."]}, "run_times": {"this_property": ["r²SCAN DFPT Γ-point phonons, permittivity and Born charges with their ground state (6 atoms, 96 k-points, further k-points of its own for the field's response): 20 s on 4 vCPUs (AMD EPYC)."]}}